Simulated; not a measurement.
{"formula": "La2Al2Ge3", "space_group": "C2/m", "property": "surface energy and work function", "of": {"face": "(0 0 1)", "termination": "La, with Ge at 0.71 Å beneath it as cut"}, "method": {"name": "r²SCAN on a slab", "program": "dft", "known_error": "In our r²SCAN tests, work functions were 0.2 eV too low on average and up to 0.7 (37 faces of 16 crystals), and five elements' mean surface energies within 21% of measurement; compounds' are untested."}, "notes": ["The surface stress is rough: in our test on one face of a metal, it went from 0.8 to 1.9 N/m with the mesh and the thickness.", "The cut breaks 17.3 La–Ge (3.22 to 3.24 Å), 5.8 La–La (3.85 Å) and 2.9 Ge–Ge (2.55 Å) bonds per nm², for the two new faces together.", "The slab is bare and stoichiometric. A learned potential (PET-OMat) chose its cut and starting positions, from which r²SCAN relaxed it. A reconstruction may have been missed, and no other thickness was tried."], "values": {"surface_energy_J_per_m2": 0.82, "work_function_eV": 2.4, "tensile_surface_stress_averaged_over_directions_N_per_m": -0.3, "outer_atoms_move_out_from_slab_middle_A": {"La": -0.2}}, "structure": {"cell": {"a": 16.098, "b": 4.298, "c": 12.003, "beta": 126.36}, "sites": [["La", "4i", 0.1023, 0, 0.447], ["La", "4i", 0.2324, 0, 0.8387], ["Al", "4i", 0.0887, 0, 0.1522], ["Al", "4i", 0.4536, 0, 0.1863], ["Ge", "4i", 0.1076, 0, 0.9564], ["Ge", "4i", 0.3459, 0, 0.7001], ["Ge", "4i", 0.4215, 0, 0.3738]], "relaxed_in": "r²SCAN", "starting_structure": "a calculated one from the Alexandria database", "slab": {"atoms": 28, "thickness_A": 19.3, "surface_cell": {"a": 4.3, "b": 8.33, "gamma": 104.9}}}, "ground_state": {"method": "r²SCAN", "program": "dft", "energy_above_hull_meV_per_atom": 17, "magnetic_order": "none"}, "notes_on_the_results": {"notes": ["Another cut of this face gives 0.87 J/m²."]}, "run_times": {"this_property": ["The learned potential PET-OMat, first guess at the structure, which DFT may not use (14 atoms): 10 s on 4 vCPUs (AMD EPYC).", "The learned potential PET-OMat, screening and relaxations of candidate slabs, 3 runs (at most 112 atoms): from 26 s (1 face) to 4.0 min (16 faces) on 16 vCPUs, summing to 5.5 min.", "r²SCAN relaxation in a fixed cell, 4 runs (cell with vacuum): from 53 s (28 atoms, 27 k-points, 5 steps) to 86 s (28 atoms, 45 k-points, 5 steps) on 16 vCPUs (Intel Xeon), summing to 4.8 min.", "r²SCAN single point, 7 runs: from 50 s (28 atoms, 91 k-points, cell with vacuum) to 2.4 min (70 atoms, 25 k-points, cell with vacuum) on 16 vCPUs (Intel Xeon), summing to 10 min.", "Together these used 5.5 vCPU-hours.", "These runs were for 4 cuts of its faces together."]}}